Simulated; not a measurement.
{"formula": "CuScSnSeS2", "space_group": "Cmcm", "property": "Bader charges", "method": {"name": "r²SCAN, with Bader's analysis of the density", "program": "our DFT code", "known_error": "In our tests on over 100 crystals, our DFT code's and VASP's mean charges of an element differed by 0.01 e in the median, and by about 0.3 e at most, in perchlorates, where our DFT code's match a calculation with all the electrons."}, "notes": ["A Bader charge is not an oxidation state: in a salt it's usually smaller, and in an alloy it also counts how the atoms share the space.", "Our own script averages the atoms' charges, and gives any maximum of the density on a bond between two like atoms of a non-metal or metalloid to those atoms.", "The values leave out spin–orbit coupling.", "The remaining notes are on the crystal's structure and ground state.", "r²SCAN puts Cu's and Ag's filled d levels too high, so such a compound's gap is typically 0.6 to 1.1 eV too narrow, and can close."], "structure": {"cell": {"a": 3.803, "b": 12.922, "c": 10.065}, "sites": [["Cu", "4c", 0, 0.4658, 0.25], ["Sc", "4a", 0, 0, 0], ["Sn", "4c", 0, 0.7689, 0.25], ["Se", "4c", 0, 0.086, 0.25], ["S", "8f", 0, 0.3691, 0.0615]], "relaxed_in": "r²SCAN", "starting_structure": "a calculated one from the Open Quantum Materials Database"}, "values": {"mean_charges_e": {"Cu": 0.37, "Sc": 1.82, "Sn": 1.11, "Se": -1.03, "S": -1.14}, "mean_basin_volumes_Å3": {"Cu": 12.5, "Sc": 10.4, "Sn": 21.9, "Se": 26.9, "S": 25.9}}, "ground_state": {"method": "r²SCAN", "program": "our DFT code", "energy_above_hull_meV_per_atom": 102, "magnetic_order": "none"}, "run_times": {"this_property": ["Our DFT code, r²SCAN single point with Bader charges (12 atoms, 160 k-points): 38 s on 4 vCPUs (AMD EPYC)."]}}